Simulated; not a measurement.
{"material": "amorphous Nb₀.₇Al₀.₃O₂.₂ on monolayer WSe₂", "family": "amorphous insulators on monolayer channels", "design": {"channel": "WSe2", "host": "Nb", "guest": "Al", "share": 0.3, "nitrogen": 0}, "what": "one periodic stack of amorphous Nb₀.₇Al₀.₃O₂.₂ and monolayer WSe₂, with two interfaces", "formula": "Al12Nb28W12H8O92Se24", "method": "A stack is periodic, with one perfect trigonal prismatic sheet of 12 formula units between the two faces of a film of the insulator. The film was melted and quenched alone by the learned potential PET-MAD, with every mass set to 25 u, and four hydrogens on each face, which extra anions balance (two H₂O in an oxide). Restraints kept it within 21 Å, the anions apart, and each hydrogen on an anion near its face. That potential, with D3's dispersion, laid the sheet on the film and set the stack's height. Then r²SCAN+rVV10 relaxed its atoms for up to about eight steps at Γ, and r²SCAN at one other k-point lined up the sheet and the film's middle by the potentials at their atoms. The insulator's edges are medians over 6 cells of the glass alone, which PET-MAD quenched and r²SCAN relaxed. They are from PBE0 with 1/ε∞ of exact exchange, in one snapshot of PET-MAD's zero-point and 300 K vibrations. The sheet is cut from the 2H crystal, as r²SCAN+rVV10 relaxes that. Its edges are the free sheet's in HSE06, each moved as spin–orbit coupling moves r²SCAN's. The code is our DFT code, but for the crystal, the spin–orbit shifts and the glass's ε∞, which are VASP's.", "check_against_measurements": {"summary": "This method failed its check, against 20 barriers for holes by photoemission on MoS₂ and WS₂ of one or more layers. A change of insulator was 1.31 eV off (root mean square), where 0.5 was allowed and predicting no change gives 1.28. The values were 1.0 eV off, and the worst, one each of TiO₂ and ZnO, 2.5 eV. Three changes of channel on silica were 0.95 eV off, against 0.57. Six conduction edges by internal photoemission were from 0.4 eV too low to 1.4 eV too high. These figures are from before hydrogen was tethered to the anions in the melt. The channel's gap, which the barrier for electrons subtracts, is unchecked, as are the density, the permittivity and the bonds.", "properties": {}}, "caveats": ["The barriers rest on the dipoles of the film's faces, which the potential and the assumed amount of hydrogen set, and the standard errors leave that out. The potential feels no long-range field, and nothing keeps a film unpolarised. So a stack's barriers are for the film's middle, between faces whose own can differ by 2 eV. An insulator that is grown on a sheet may meet it quite differently, and its screening of the sheet's gap isn't included.", "A stack has a gap if r²SCAN gives it over 0.3 eV at its one k-point. The others are averaged in, and the mean is unsound if they are the majority.", "By our own rule, a cell is partly crystallised if its cations' strongest Bragg peak is over half a perfect crystal's. Glassy ones have 0.15 to 0.4 of it, and some lie between.", "The hybrid's gaps of these glasses can miss those of real films by about 2 eV either way. Silica's is 9.9 eV against a measured 8.9 (Afanas'ev and Stesmans, 2000).", "The quick quench leaves defects in some films, such as molecules of water, or silicon with under four anions."], "this_stack": {"electron_barrier_ev": -0.344, "hole_barrier_ev": 4.38, "r2scan_gap_at_one_k_point_ev": 0.907}, "mean_of_all_stacks": {"electron_barrier_ev": -0.098, "hole_barrier_ev": 4.133, "percent_with_a_gap": 100.0}, "partly_crystallised": false, "strongest_bragg_peak_of_the_cations": 0.195, "closest_pair_across_without_hydrogen": {"atoms": "Se–O", "angstrom": 3.02}, "hydrogens_on_no_anion": 0, "oxygens_with_two_or_more_hydrogens": 0, "quench_ps": 14.4, "structure_from_learned_potential": {"lattice_angstrom": [[11.424, 0.0, 0.0], [-5.712, 9.894, 0.0], [0.0, 0.0, 26.876]], "sites_fractional": [["W", 0.1701, 0.6877, 0.0651], ["Se", 0.8381, 0.354, 0.0032], ["Se", 0.8371, 0.3534, 0.1265], ["W", 0.3368, 0.0199, 0.0649], ["Se", 0.0038, 0.6871, 0.0028], ["Se", 0.0033, 0.6871, 0.1271], ["W", 0.1706, 0.1869, 0.0646], ["Se", 0.8377, 0.8534, 0.0025], ["Se", 0.8363, 0.854, 0.1266], ["W", 0.3372, 0.5206, 0.0643], ["Se", 0.0045, 0.187, 0.0029], ["Se", 0.0034, 0.1866, 0.1262], ["W", 0.5038, 0.8535, 0.0641], ["Se", 0.1707, 0.5221, 0.0034], ["Se", 0.1712, 0.5207, 0.1265], ["W", 0.504, 0.3538, 0.0644], ["Se", 0.1706, 0.02, 0.0029], ["Se", 0.1701, 0.0205, 0.1266], ["W", 0.6707, 0.6877, 0.0645], ["Se", 0.3376, 0.3535, 0.0029], ["Se", 0.3375, 0.3541, 0.1262], ["W", 0.8375, 0.0199, 0.0642], ["Se", 0.504, 0.6868, 0.0023], ["Se", 0.5037, 0.6873, 0.1259], ["W", 0.6704, 0.1875, 0.0644], ["Se", 0.3364, 0.8533, 0.0028], ["Se", 0.3385, 0.8542, 0.1266], ["W", 0.8377, 0.5211, 0.0649], ["Se", 0.5035, 0.1861, 0.0031], ["Se", 0.5041, 0.1881, 0.1259], ["W", 0.0034, 0.8532, 0.0648], ["Se", 0.6706, 0.5208, 0.003], ["Se", 0.6702, 0.5206, 0.1263], ["W", 0.0047, 0.3543, 0.0647], ["Se", 0.6709, 0.0206, 0.0022], ["Se", 0.6714, 0.0217, 0.1251], ["O", 0.2712, 0.2205, 0.4765], ["Nb", 0.6177, 0.5528, 0.5775], ["O", 0.9998, 0.6968, 0.5893], ["O", 0.387, 0.0741, 0.553], ["O", 0.0259, 0.4957, 0.5379], ["Al", 0.7003, 0.7147, 0.7439], ["Nb", 0.5578, 0.1162, 0.2812], ["O", 0.5785, 0.6179, 0.4268], ["O", 0.354, 0.2136, 0.3783], ["Al", 0.4086, 0.2668, 0.3147], ["O", 0.2284, 0.4259, 0.8106], ["Nb", 0.0879, 0.3494, 0.8613], ["Nb", 0.6336, 0.9633, 0.4813], ["O", 0.4255, 0.0454, 0.6584], ["O", 0.0127, 0.3684, 0.6994], ["O", 0.8823, 0.4732, 0.2693], ["O", 0.5096, 0.5275, 0.8547], ["Nb", 0.6108, 0.6107, 0.3551], ["O", 0.7512, 0.4417, 0.8978], ["Nb", 0.3103, 0.2784, 0.6592], ["Nb", 0.6953, 0.8879, 0.6378], ["O", 0.6532, 0.2901, 0.8212], ["O", 0.1762, 0.3697, 0.9155], ["O", 0.6786, 0.1019, 0.8573], ["O", 0.364, 0.0913, 0.2904], ["O", 0.7869, 0.9158, 0.4709], ["Nb", 0.3964, 0.2289, 0.5297], ["O", 0.9832, 0.8296, 0.4701], ["O", 0.4552, 0.4925, 0.6173], ["O", 0.5954, 0.1336, 0.736], ["O", 0.2729, 0.6132, 0.5752], ["O", 0.0439, 0.4893, 0.3618], ["O", 0.1875, 0.7745, 0.5052], ["O", 0.576, 0.3102, 0.2905], ["O", 0.5602, 0.3762, 0.5514], ["O", 0.2103, 0.3417, 0.3684], ["Al", 0.1273, 0.8211, 0.4541], ["O", 0.0068, 0.7787, 0.8572], ["Nb", 0.1668, 0.2235, 0.42], ["O", 0.2036, 0.3822, 0.6362], ["O", 0.2551, 0.9749, 0.4333], ["O", 0.7917, 0.6523, 0.7118], ["O", 0.7668, 0.3754, 0.6948], ["O", 0.0783, 0.8609, 0.7541], ["O", 0.5849, 0.0047, 0.5443], ["O", 0.3016, 0.5694, 0.4378], ["Nb", 0.8451, 0.9839, 0.3748], ["Nb", 0.3901, 0.4498, 0.7804], ["O", 0.5305, 0.8754, 0.6324], ["O", 0.9874, 0.442, 0.8712], ["O", 0.7552, 0.2187, 0.2848], ["Nb", 0.8008, 0.7577, 0.4616], ["O", 0.8103, 0.7969, 0.794], ["O", 0.5262, 0.0609, 0.2202], ["Nb", 0.2391, 0.6298, 0.3859], ["Nb", 0.2539, 0.4105, 0.2956], ["O", 0.5203, 0.1074, 0.363], ["O", 0.9593, 0.1667, 0.8588], ["Al", 0.4565, 0.6142, 0.4684], ["Nb", 0.4196, 0.1212, 0.418], ["O", 0.8141, 0.9626, 0.3085], ["O", 0.8576, 0.3205, 0.7801], ["Al", 0.6924, 0.1674, 0.7905], ["Nb", 0.9197, 0.3222, 0.3212], ["O", 0.7986, 0.8, 0.3865], ["O", 0.7894, 0.0014, 0.5867], ["Nb", 0.5686, 0.3858, 0.8554], ["O", 0.3443, 0.5179, 0.2388], ["Al", 0.527, 0.9563, 0.3766], ["O", 0.7634, 0.5507, 0.8209], ["O", 0.6549, 0.1669, 0.6174], ["O", 0.0913, 0.6826, 0.4136], ["Al", 0.7921, 0.036, 0.8501], ["O", 0.2705, 0.1218, 0.7008], ["Nb", 0.9098, 0.5116, 0.4104], ["Nb", 0.089, 0.9917, 0.7093], ["O", 0.9259, 0.2684, 0.5909], ["O", 0.149, 0.3472, 0.5371], ["O", 0.8414, 0.0947, 0.6778], ["O", 0.0988, 0.1487, 0.6583], ["Nb", 0.8486, 0.4408, 0.8299], ["O", 0.3228, 0.3822, 0.7175], ["O", 0.5824, 0.7276, 0.3192], ["O", 0.0538, 0.2708, 0.453], ["Al", 0.7523, 0.1331, 0.5734], ["O", 0.4392, 0.3239, 0.7987], ["O", 0.5086, 0.2375, 0.4689], ["Nb", 0.4416, 0.9746, 0.6022], ["Al", 0.6456, 0.8755, 0.2836], ["O", 0.912, 0.4002, 0.4569], ["O", 0.5208, 0.0068, 0.4446], ["O", 0.5581, 0.9534, 0.3094], ["O", 0.4635, 0.4507, 0.3319], ["O", 0.6789, 0.9653, 0.3991], ["O", 0.3639, 0.8099, 0.382], ["Al", 0.7388, 0.439, 0.3052], ["Nb", 0.9011, 0.6675, 0.6558], ["O", 0.679, 0.7312, 0.6147], ["O", 0.7474, 0.5425, 0.6151], ["O", 0.6354, 0.8643, 0.2206], ["O", 0.9908, 0.8649, 0.6584], ["O", 0.7207, 0.856, 0.7098], ["O", 0.3023, 0.2533, 0.5847], ["O", 0.492, 0.3036, 0.6655], ["O", 0.4714, 0.2823, 0.9029], ["Nb", 0.6043, 0.2263, 0.6779], ["Nb", 0.9339, 0.7321, 0.7994], ["Nb", 0.0055, 0.2531, 0.6514], ["O", 0.0335, 0.0559, 0.395], ["Al", 0.831, 0.0175, 0.7361], ["Al", 0.9277, 0.4504, 0.725], ["O", 0.519, 0.7831, 0.4864], ["O", 0.7391, 0.8899, 0.8829], ["O", 0.7562, 0.0475, 0.7857], ["O", 0.8125, 0.5899, 0.4314], ["Nb", 0.1363, 0.6787, 0.5625], ["O", 0.9029, 0.1914, 0.3624], ["O", 0.0693, 0.3498, 0.2807], ["O", 0.4374, 0.5203, 0.5226], ["O", 0.2961, 0.5838, 0.3292], ["Nb", 0.2986, 0.4701, 0.5749], ["O", 0.7927, 0.3872, 0.3597], ["O", 0.7415, 0.5856, 0.3233], ["O", 0.9663, 0.5698, 0.779], ["O", 0.9974, 0.597, 0.6824], ["O", 0.994, 0.05, 0.7479], ["O", 0.2788, 0.2682, 0.2785], ["O", 0.8082, 0.1682, 0.509], ["O", 0.5313, 0.6146, 0.7594], ["O", 0.7143, 0.6633, 0.52], ["O", 0.2736, 0.8242, 0.6036], ["Nb", 0.9851, 0.3271, 0.5101], ["H", 0.379, 0.4862, 0.2125], ["H", 0.9497, 0.5655, 0.2628], ["H", 0.3085, 0.0662, 0.261], ["H", 0.5869, 0.906, 0.2072], ["H", 0.7479, 0.3864, 0.9256], ["H", 0.573, 0.6237, 0.8547], ["H", 0.6436, 0.1279, 0.8849], ["H", 0.7914, 0.8464, 0.8776]]}, "structure_after_r2scan": {"lattice_angstrom": [[11.424, 0.0, 0.0], [-5.712, 9.894, 0.0], [0.0, 0.0, 26.876]], "sites_fractional": [["W", 0.169, 0.6948, 0.0659], ["Se", 0.8358, 0.3611, 0.0041], ["Se", 0.8368, 0.362, 0.1279], ["W", 0.3363, 0.0281, 0.066], ["Se", 0.0028, 0.6949, 0.0035], ["Se", 0.0025, 0.6947, 0.1281], ["W", 0.1693, 0.1946, 0.0653], ["Se", 0.8365, 0.8612, 0.0033], ["Se", 0.8355, 0.8612, 0.1281], ["W", 0.3353, 0.5273, 0.0649], ["Se", 0.0022, 0.1936, 0.0034], ["Se", 0.003, 0.1946, 0.1278], ["W", 0.5023, 0.8607, 0.0656], ["Se", 0.1689, 0.5293, 0.0034], ["Se", 0.1694, 0.5276, 0.1277], ["W", 0.5027, 0.3615, 0.0654], ["Se", 0.1695, 0.0275, 0.0035], ["Se", 0.1693, 0.0283, 0.1278], ["W", 0.6693, 0.6953, 0.0656], ["Se", 0.3366, 0.3607, 0.0031], ["Se", 0.3357, 0.361, 0.1273], ["W", 0.8367, 0.0277, 0.0655], ["Se", 0.5026, 0.6947, 0.003], ["Se", 0.5009, 0.6925, 0.1272], ["W", 0.6689, 0.1951, 0.066], ["Se", 0.3357, 0.8612, 0.0037], ["Se", 0.3364, 0.8613, 0.1281], ["W", 0.8363, 0.5289, 0.0658], ["Se", 0.503, 0.1939, 0.0039], ["Se", 0.5025, 0.1963, 0.1278], ["W", 0.0023, 0.8611, 0.0658], ["Se", 0.6692, 0.5289, 0.0036], ["Se", 0.6692, 0.5284, 0.1278], ["W", 0.0034, 0.3612, 0.0655], ["Se", 0.6694, 0.0284, 0.0035], ["Se", 0.6706, 0.0294, 0.1266], ["O", 0.2753, 0.2208, 0.4758], ["Nb", 0.6192, 0.5529, 0.5773], ["O", 0.0023, 0.69, 0.5898], ["O", 0.387, 0.0742, 0.5535], ["O", 0.0329, 0.4959, 0.5343], ["Al", 0.6998, 0.7114, 0.7432], ["Nb", 0.5587, 0.1147, 0.2813], ["O", 0.5779, 0.6175, 0.4268], ["O", 0.3541, 0.2128, 0.3776], ["Al", 0.4114, 0.2683, 0.3139], ["O", 0.2282, 0.4179, 0.8111], ["Nb", 0.0847, 0.3429, 0.8617], ["Nb", 0.6351, 0.963, 0.48], ["O", 0.428, 0.0445, 0.6576], ["O", 0.0096, 0.362, 0.6985], ["O", 0.8933, 0.4788, 0.2734], ["O", 0.5047, 0.5227, 0.8542], ["Nb", 0.6105, 0.6108, 0.3547], ["O", 0.7469, 0.4383, 0.8973], ["Nb", 0.3106, 0.2753, 0.6605], ["Nb", 0.7018, 0.8891, 0.6369], ["O", 0.6544, 0.2894, 0.8206], ["O", 0.1722, 0.3651, 0.9157], ["O", 0.6756, 0.0968, 0.856], ["O", 0.3659, 0.0944, 0.2888], ["O", 0.7909, 0.9181, 0.4666], ["Nb", 0.3979, 0.2293, 0.5295], ["O", 0.9823, 0.8263, 0.4702], ["O", 0.4582, 0.4934, 0.6175], ["O", 0.5969, 0.133, 0.7351], ["O", 0.2726, 0.6061, 0.5745], ["O", 0.044, 0.4839, 0.365], ["O", 0.1916, 0.7769, 0.506], ["O", 0.5802, 0.3101, 0.2919], ["O", 0.5619, 0.3752, 0.5514], ["O", 0.2107, 0.3361, 0.3673], ["Al", 0.1279, 0.8195, 0.4549], ["O", 0.0074, 0.7758, 0.8568], ["Nb", 0.1693, 0.2222, 0.4188], ["O", 0.2031, 0.3798, 0.6365], ["O", 0.2534, 0.9732, 0.4332], ["O", 0.788, 0.6453, 0.7108], ["O", 0.7673, 0.3755, 0.6942], ["O", 0.0785, 0.8564, 0.7523], ["O", 0.5858, 0.0054, 0.5437], ["O", 0.3001, 0.5663, 0.4405], ["Nb", 0.8434, 0.9819, 0.3771], ["Nb", 0.392, 0.4479, 0.7818], ["O", 0.539, 0.8801, 0.6323], ["O", 0.9831, 0.436, 0.8706], ["O", 0.7574, 0.2135, 0.2849], ["Nb", 0.8008, 0.7539, 0.4601], ["O", 0.813, 0.7961, 0.792], ["O", 0.5308, 0.0624, 0.2205], ["Nb", 0.2364, 0.6246, 0.3881], ["Nb", 0.2574, 0.4135, 0.2933], ["O", 0.5165, 0.1043, 0.3636], ["O", 0.9561, 0.1604, 0.8585], ["Al", 0.4577, 0.6136, 0.4691], ["Nb", 0.418, 0.1203, 0.4183], ["O", 0.8101, 0.9617, 0.3111], ["O", 0.8569, 0.3182, 0.7794], ["Al", 0.692, 0.1651, 0.7903], ["Nb", 0.9191, 0.3186, 0.3221], ["O", 0.7975, 0.7963, 0.3855], ["O", 0.7932, 0.002, 0.5851], ["Nb", 0.5681, 0.3833, 0.8567], ["O", 0.3415, 0.524, 0.2385], ["Al", 0.5216, 0.9523, 0.3767], ["O", 0.7645, 0.5505, 0.8204], ["O", 0.6577, 0.1681, 0.6165], ["O", 0.0886, 0.6781, 0.4159], ["Al", 0.7887, 0.0305, 0.8496], ["O", 0.2705, 0.1159, 0.7], ["Nb", 0.9082, 0.5083, 0.4109], ["Nb", 0.0879, 0.9864, 0.7083], ["O", 0.9264, 0.2678, 0.5896], ["O", 0.1471, 0.341, 0.5379], ["O", 0.8416, 0.09, 0.6763], ["O", 0.0993, 0.145, 0.6571], ["Nb", 0.8472, 0.4381, 0.8301], ["O", 0.3243, 0.3781, 0.7173], ["O", 0.5809, 0.725, 0.3178], ["O", 0.0581, 0.274, 0.4525], ["Al", 0.7528, 0.1315, 0.5723], ["O", 0.443, 0.3233, 0.7977], ["O", 0.5111, 0.2358, 0.469], ["Nb", 0.4455, 0.9748, 0.6011], ["Al", 0.6445, 0.8755, 0.2837], ["O", 0.9021, 0.3925, 0.4572], ["O", 0.5156, 0.0017, 0.4452], ["O", 0.5539, 0.9497, 0.31], ["O", 0.4636, 0.45, 0.3316], ["O", 0.6735, 0.9626, 0.3994], ["O", 0.3601, 0.8048, 0.3825], ["Al", 0.7435, 0.4416, 0.3043], ["Nb", 0.9008, 0.662, 0.6562], ["O", 0.682, 0.7305, 0.613], ["O", 0.748, 0.5397, 0.6144], ["O", 0.6372, 0.8608, 0.221], ["O", 0.9869, 0.8594, 0.6573], ["O", 0.7219, 0.8528, 0.7089], ["O", 0.3056, 0.2575, 0.5843], ["O", 0.4925, 0.3017, 0.6649], ["O", 0.464, 0.2732, 0.9008], ["Nb", 0.6058, 0.2254, 0.6772], ["Nb", 0.935, 0.73, 0.7991], ["Nb", 0.0066, 0.2504, 0.6501], ["O", 0.0327, 0.0538, 0.3961], ["Al", 0.8308, 0.014, 0.7353], ["Al", 0.9271, 0.4465, 0.7254], ["O", 0.5231, 0.7824, 0.4876], ["O", 0.7293, 0.882, 0.8811], ["O", 0.757, 0.046, 0.7847], ["O", 0.8093, 0.5875, 0.431], ["Nb", 0.1404, 0.6765, 0.5622], ["O", 0.9017, 0.1891, 0.3646], ["O", 0.0709, 0.353, 0.2818], ["O", 0.4393, 0.5173, 0.5227], ["O", 0.2998, 0.5765, 0.3341], ["Nb", 0.2998, 0.4637, 0.5746], ["O", 0.7952, 0.3868, 0.3587], ["O", 0.7402, 0.5836, 0.3244], ["O", 0.9651, 0.5658, 0.7788], ["O", 0.9995, 0.5948, 0.6833], ["O", 0.9944, 0.0469, 0.7462], ["O", 0.2813, 0.2707, 0.278], ["O", 0.8086, 0.1625, 0.5075], ["O", 0.5308, 0.6121, 0.759], ["O", 0.7141, 0.6639, 0.5191], ["O", 0.2803, 0.8205, 0.6029], ["Nb", 0.9859, 0.3236, 0.5089], ["H", 0.4216, 0.5852, 0.2206], ["H", 0.9165, 0.4912, 0.2387], ["H", 0.3109, 0.0709, 0.2593], ["H", 0.6047, 0.9135, 0.2042], ["H", 0.7501, 0.3882, 0.926], ["H", 0.5667, 0.6194, 0.8554], ["H", 0.6344, 0.1136, 0.8841], ["H", 0.7902, 0.8482, 0.8865]]}, "definitions": "The barrier for holes is the channel's valence edge less the insulator's, and that for electrons is the insulator's conduction edge less the channel's. By our own rule, the glass's valence edge passes over one filled level for every 20 anions, which in oxides usually puts it 0.2 to 0.7 eV under the highest, and with nitrogen can put it further. Its conduction edge passes over up to as many empty levels that are spread over fewer than ten atoms.", "run_times": ["r²SCAN and HSE06 on the channel in our DFT code, 2 runs (3 to 12 atoms): 24 to 45 s each on 16 vCPUs (AMD EPYC, Intel Xeon).", "melt, quench and vibrations of the glass with PET-MAD, 6 runs (96 atoms): 1,932 to 2,363 s each on 4 vCPUs (AMD EPYC).", "r²SCAN relaxation of the glass in our DFT code, 6 runs (96 atoms): 235 to 810 s each on 16 vCPUs (AMD EPYC, Intel Xeon).", "levels of the glass in our DFT code, once with HSE06 and twice with dielectric-dependent PBE0, 6 runs (96 atoms): 204 to 432 s each on 16 vCPUs (AMD EPYC, Intel Xeon).", "melt and quench of the film with PET-MAD, 16 runs (140 atoms): 1,590 to 2,674 s each on 4 vCPUs (AMD EPYC).", "relaxation of the sheet on the film with PET-MAD and D3, 16 runs (176 atoms): 447 to 1,049 s each on 4 vCPUs (AMD EPYC).", "r²SCAN+rVV10 relaxation of the stack in our DFT code, 16 runs (176 atoms): 77 to 198 s each on 16 vCPUs (AMD EPYC, Intel Xeon)."]}